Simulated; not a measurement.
{"formula": "Cd4BeTe5", "space_group": "I-4", "property": "band gap", "method": {"name": "HSE06, without phonons or spin–orbit coupling, but for the values that name the coupling", "program": "dft", "known_error": "In our tests on 150 semiconductors to which it gave 1 to 4 eV, HSE06 missed the measured gap by 0.3 eV on average, and was up to about 1 eV too narrow in ionic ones."}, "notes": ["The change that spin–orbit coupling makes to the gap is from HSE06 made self-consistent with it.", "In our tests on 16 gaps under 4 eV, HSE06 with the coupling was 0.2 eV narrower than measured on average, and it can be 1 eV narrower in an ionic crystal."], "values": {"band_gap_eV": 1.98, "gap_type": "direct", "valence_top_at": "Γ", "conduction_bottom_at": "Γ", "least_direct_gap_eV": 1.98, "band_gap_with_spin_orbit_eV": 1.68, "least_direct_gap_with_spin_orbit_eV": 1.68}, "structure": {"cell": {"a": 9.977, "c": 6.362}, "sites": [["Cd", "8g", 0.1027, 0.2914, 0.4993], ["Be", "2a", 0, 0, 0], ["Te", "2c", 0, 0.5, 0.25], ["Te", "8g", 0.0872, 0.817, 0.7801]], "relaxed_in": "r²SCAN+rVV10", "starting_structure": "a calculated one, made by putting other elements into a structure from the Materials Project or the Crystallography Open Database and relaxing it with the learned potential PET-OMat"}, "ground_state": {"method": "r²SCAN+rVV10", "program": "dft", "energy_above_hull_meV_per_atom": 11, "band_gap_eV": 1.59, "band_gap_with_spin_orbit_eV": 1.33, "magnetic_order": "none"}, "run_times": {"this_property": ["HSE06 single point, 2 runs (10 atoms): 15 s (3×3×3 k-mesh) and 16 s (45 k-points) on 16 vCPUs (AMD EPYC).", "HSE06+SOC single point (10 atoms, 3×3×3 k-mesh): 79 s on 16 vCPUs (AMD EPYC).", "Together these used 29 vCPU-minutes."]}}